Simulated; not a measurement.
{"formula": "Cs2TiBr6", "space_group": "Fm-3m", "property": "spin–orbit splittings at the band edges", "method": {"name": "r²SCAN with spin–orbit coupling", "program": "dft", "known_error": "In our tests on 11 semiconductors with no atom heavier than tellurium, r²SCAN's split-off energies were typically 5% under the measured ones (in Carrier and Wei, arXiv:cond-mat/0403409), while its gaps are usually too narrow, and its spin splittings have had only one test against measurement (Sakano et al., arXiv:1205.3005)."}, "notes": ["The bands, and so the gap, were made self-consistent with spin–orbit coupling, with no atom moved.", "The crystal has an inversion, which with time reversal keeps every level twofold, so no band's spins are split.", "The remaining notes are on the crystal's structure and ground state.", "The gap of a halide in r²SCAN+rVV10 is typically 25 to 35% too narrow, by our tests."], "values": {"r²SCAN_gap_without_the_coupling_eV": 1.81, "r²SCAN_gap_with_the_coupling_eV": 1.72, "valence_top_at": "Γ", "conduction_bottom_at": "X", "valence_spin_splitting_meV": 0, "valence_spin_splitting_coefficient_α_eV_Å": 0, "conduction_spin_splitting_meV": 0, "conduction_spin_splitting_coefficient_α_eV_Å": 0}, "measured": ["Measured: band gap 1.8 eV (vacancy-ordered perovskite, direct).", "Measured: band gap 1.8 eV (indirect).", "Measured: optical gap 1.81 eV (vacancy-ordered double perovskite, cubic, powder, optical absorption)."], "structure": {"cell": {"a": 10.618}, "sites": [["Cs", "8c", 0.25, 0.25, 0.25], ["Ti", "4a", 0, 0, 0], ["Br", "24e", 0.2372, 0, 0]], "relaxed_in": "r²SCAN+rVV10", "starting_structure": "a calculated one, made by putting other elements into a structure from the Materials Project or the Crystallography Open Database and relaxing it with the learned potential PET-OMat"}, "ground_state": {"method": "r²SCAN+rVV10", "program": "dft", "energy_above_hull_meV_per_atom": 0, "magnetic_order": "none"}, "notes_on_the_results": {"notes": ["Without the coupling, the valence edge at Γ is a threefold level. With it, the second pair of levels there lies under 1 meV lower than the first, and the third 114 meV lower. The closest fit to one threefold level has a split-off energy of 114 meV. That doesn't count as a value, since without the coupling another level lies only 207 meV beyond it, and may be among those pairs.", "Without the coupling, the conduction edge isn't a threefold level that lies clear of the other bands, so it gets no split-off energy."]}, "run_times": {"this_property": ["r²SCAN single point, 2 runs (9 atoms): 3 s (3×3×3 k-mesh) and 4 s (5×5×5 k-mesh) on 4 vCPUs (AMD EPYC).", "r²SCAN single point with band energies, 2 runs (9 atoms, 3×3×3 k-mesh): 4 s (bands at 5 k-points) and 5 s (bands at 21 k-points) on 4 vCPUs (AMD EPYC).", "r²SCAN+SOC single point with band energies (9 atoms, 3×3×3 k-mesh, with a search for the band edges over many further k-points): 4 s on 16 vCPUs (AMD EPYC).", "Together these used 2.1 vCPU-minutes."]}}